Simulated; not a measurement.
{"formula": "Cs2NaFeCl6", "space_group": "Fm-3m", "property": "the band gap in the modified Becke–Johnson potential, a semilocal stand-in for a hybrid", "method": {"name": "the mBJ potential, starting from the crystal as relaxed in r²SCAN+U+rVV10 (U = 2.5 eV on Fe)", "program": "VASP 6.6.1", "run_in": "mBJ", "in_general": "Tran and Blaha's potential (2009) is made for gaps. It is self-consistent on the ground state's structure and magnetic order, without spin–orbit coupling. In our tests against measured gaps, it erred by 0.2 eV without bias for 29 common s–p semiconductors, where r²SCAN was 0.55 too low. mBJ averaged 0.7 too low for wide-gap insulators, 0.4 for empty d shells and 1.3 for copper(I). Open d shells can be far off. VASP gives the potential and its levels, and our own scripts find the band edges.", "caveats": ["The authors of mBJ fitted its two parameters to the measured band gaps of 23 solids, and this crystal may have been among them."]}, "values": {"band_gap_in_mBJ_in_eV": 2.39, "excess_of_the_least_direct_gap_over_the_band_gap_in_mBJ_in_eV": 0.07}, "structure": {"cell": {"a": 10.265}, "sites": [["Cs", "8c", 0.25, 0.25, 0.25], ["Na", "4a", 0, 0, 0], ["Fe", "4b", 0.5, 0.5, 0.5], ["Cl", "24e", 0.2664, 0, 0]], "relaxed_in": "r²SCAN+U+rVV10 (U = 2.5 eV on Fe)", "starting_structure": "a measured one from the Crystallography Open Database"}, "notes_on_the_results": {"notes": ["Band gap in mBJ, by VASP, on the structure and in the magnetic order that r²SCAN+U+rVV10 gave: 2.39 eV, indirect. The least direct gap is 2.46 eV. That is in the zone of the magnetic cell, which is twice as large as the crystal's primitive cell and folds its bands.", "The potential's strength c, which follows from the cell's mean of |∇ρ|/ρ, is 1.35. Becke and Johnson's own potential has c = 1.", "Band gap in r²SCAN+U+rVV10 itself, by our DFT code in the ground state: 2.33 eV, direct.", "Moments within atomic spheres in mBJ: Fe 4.08 μB (r²SCAN+U+rVV10 has 4.09)."]}, "run_times": {"this_calculation": ["VASP, mBJ ground state and band-edge search, including its r²SCAN start (20 atoms, 36 k-points, spin-polarised): 34 min on 16 vCPUs (AMD EPYC)."]}}